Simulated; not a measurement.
{"formula": "CaZnAs", "space_group": "C2/m", "property": "refractive index and optical absorption", "method": {"name": "r²SCAN by independent particles, moved to HSE06's gap, without excitons, local fields, phonons or spin–orbit coupling", "program": "dft", "known_error": "In our tests on 54 crystals with direct gaps over 1.2 eV, it missed the refractive index measured below the gap by 3% on average, while Abbe numbers were about a quarter too high, and absorption near the edge was often only half the measured."}, "notes": ["Coordinates of k are in the reciprocal axes of the conventional cell."], "caution": "Some of these results are doubtful; see the notes after them.", "values": {"refractive_index_at_long_wavelengths": 3.74, "electronic_permittivity": 14.0, "refractive_index_at_589_nm": 4.48, "refractive_index_at_589_nm_by_polarisation": {"nearly perpendicular to the bc plane": 4.57, "at 7° from c": 4.3, "along b": 4.65}, "birefringence_at_long_wavelengths": 0.405, "birefringence_at_589_nm": 0.357, "abbe_number": null, "onset_of_direct_absorption_at_1_per_μm_eV": 1.11, "onset_above_band_gap_eV": 0.85, "onset_of_direct_absorption_at_10_per_μm_eV": 1.77, "direct_absorption_at_589_nm_per_μm": 26, "efficiency_of_an_ideal_solar_cell_0.5_μm_thick_by_direct_absorption_percent": 2.0}, "structure": {"cell": {"a": 10.5, "b": 4.034, "c": 7.093, "beta": 122.91}, "sites": [["Ca", "4i", 0.0505, 0, 0.3161], ["Zn", "4i", 0.3558, 0, 0.938], ["As", "4i", 0.3092, 0, 0.2731]], "relaxed_in": "r²SCAN", "starting_structure": "a calculated one from the Alexandria database"}, "ground_state": {"method": "r²SCAN", "program": "dft", "energy_above_hull_meV_per_atom": 121, "magnetic_order": "none"}, "notes_on_the_results": {"notes": ["Every transition is moved up by 0.21 eV, which makes the least direct gap 0.95 eV, as in HSE06. The band gap in HSE06 is 0.26 eV, and without phonons nothing is absorbed between the two.", "The transition across r²SCAN's least direct gap, at the zone-boundary point k = (1, 0, −0.5), is weak: its Kane energy 2|p|²/m is 0.14 eV, as a mean over polarisations. The first transition at that point whose mean Kane energy is 1 eV or more lies 1.14 eV higher.", "Some polarisation reaches 1 per μm at 0.99 eV, and at 1.41 eV all of them do, a spread of 0.43 eV. The first polarisation lies along c and the last along b, 90° apart.", "Up to 8 eV, the mean ε₂, smoothed by 0.1 eV, has peaks of 19 at 2.9 eV and 19 at 3.8 eV.", "Light of 589 nm lies above the direct gap, so the index there is the real part of a complex one, which we haven't tested and which can change fast with the wavelength. The mean index rises by 0.0534 from 656 to 486 nm, for an Abbe number of 64.8, which doesn't count, since the crystal absorbs at or near those wavelengths.", "Sunlight (AM1.5G) offers 69.0 mA/cm² above the band gap of 0.26 eV, of which a film 500 nm thick on a mirror, with no reflection at its front, absorbs 45.9 by direct transitions. With only the radiative loss of a perfect absorber with that gap, a film's efficiency would be 2.0%. With so indirect a gap a real film also absorbs with a phonon's help, as silicon does, and could be far more efficient.", "The onsets share the error of HSE06's gap. In our tests on 27 semiconductors to which it gave under 1 eV, HSE06 missed the measured gap by 0.2 eV on average.", "The remaining notes are on the crystal's structure and ground state.", "In r²SCAN, a gap as narrow as this crystal's is often half the real one, or less."]}, "run_times": {"this_property": ["HSE06 single point with band energies, 2 runs (6 atoms, 135 k-points): 10 s (bands at 10 k-points) and 20 s (bands at 5 k-points) on 16 vCPUs.", "r²SCAN single point with independent-particle optics (6 atoms, 240 k-points, 72 bands, k·p interpolation between the k-points): 66 s on 4 vCPUs (Intel Xeon).", "r²SCAN single point with independent-particle optics (6 atoms, 240 k-points, 1 k-point for the optics, 20 empty bands): 25 s on 4 vCPUs (Intel Xeon).", "Together these used 14 vCPU-minutes."]}}